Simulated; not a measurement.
{"material": "amorphous SiO₂/largely crystalline HfO₂ with an oxide layer of 50% Be and 50% Cs", "family": "dipole layers between amorphous silica and largely crystalline hafnia", "design": {"dopant": "Cs", "codopant": "Be", "share": 50}, "added_cations_1e14_per_cm2": {"Be": 3.63, "Cs": 3.63}, "method": "Learned potentials made this structure. NEP89 quenched the two films, and PET-MAD relaxed them, and then, with every mass set to 25 u, melted the middle of the stack at 5000 K, held it at 3200 K for 4.5 ps, cooled it to 1400 K in 9 ps and then to 100 K, and relaxed it. r²SCAN at 500 eV (PAW, Γ point, dipole correction) then relaxed it for up to 12 steps, towards 0.12 eV/Å. Atoms tagged 0 stayed where the potentials put them, and those tagged 2 moved as one body. The undoped stacks' and crystalline oxides' values were calculated beforehand in the DFT code, with the same PAW files. A threshold shift is the vacuum step of a blank, which is the same stack with a layer of HfO₂, less this stack's.", "check_against_measurements": "This method missed its check: for six elements, differences between mean shifts were 0.32 V off, where 0.25 was allowed and predicting no change gives 0.44. That supports a large change's direction, and not its size. The other quantities are unchecked. No measured shift was compared for Be. No measured shift was compared for Cs.", "limits": "There is no silicon channel, gate metal or fixed charge, and the layer was put at the interface by hand. The potentials have no explicit long-range electrostatics. PET-MAD's energies favour large dipoles more than r²SCAN's do, so it probably exaggerates differences between layers. The slab's free faces can set its gap. The melt's height is fixed by an assumed volume for each oxide, which the added thickness mostly repeats.", "note": "This is one small glass. Its step scatters from glass to glass by 0.6 to 1.2 V, depending on the layer, so only the mean of many is a prediction. A state's shares are as the DFT code divides it among the atoms, and another division would give other shares.", "zero_of_the_shifts": "The blank only adds HfO₂ to HfO₂, which should shift nothing, yet its vacuum step lies 0.26 ± 0.05 V from that of the stack with no layer, for an unknown cause. So the zero of these shifts is unsure by about that much, and those from the blank were mostly more negative than the measured ones.", "threshold_shift_of_all_cells_V": {"mean": -1.373, "standard_error": 0.101, "cells": 124, "mean_from_the_stack_with_no_layer": -1.105}, "r2SCAN": {"vacuum_step_hafnia_less_silica_eV": 1.954, "slab_gap_eV": 2.157, "highest_filled_state_shares": {"O": 0.95, "Si": 0.0, "Hf": 0.05, "Cs": 0.0, "Be": 0.0}, "lowest_empty_state_shares": {"O": 0.69, "Si": 0.29, "Hf": 0.0, "Cs": 0.02, "Be": 0.0}, "threshold_shift_V": -3.614, "largest_force_left_eV_per_angstrom": 0.082, "dopants": {"Be": {"effective_coordination_number": 2.97, "oxygen_bond_angstrom": 1.557, "share_of_its_oxygens_on_Si": 0.2, "share_of_its_oxygens_on_Hf": 0.7}, "Cs": {"effective_coordination_number": 6.48, "oxygen_bond_angstrom": 3.135, "share_of_its_oxygens_on_Si": 0.52, "share_of_its_oxygens_on_Hf": 0.56}}, "Si_O_Si_bridges": 44, "oxygens_on_one_Si": 7, "O_O_bonds": 0}, "structure_from_the_learned_potentials": {"cell_angstrom": [10.5, 10.5, 29.0], "elements": "O O O O O O Si O O O O Si O Si O O O O O O Si Si O O O Si O O Si Si O O Si O O O Si Si O O O Si O Si O Si O O O O O Si Si Si O O Si Si O Si O Si O Si O O O Si O O O Si O Hf Hf O O Hf O Hf Hf O O Hf O O Hf O O O O O Hf Hf Hf O O O O O O Hf O Hf O O O Hf O Hf O Hf Hf Hf O O Hf O O O O O O Hf O O O O O O O O Hf O O O Hf Hf O O Hf Hf O O O Cs O O Be Be O Cs Be O Cs Cs Be O", "tags": "01110010100100101010101110010100001011001011010001100111001001001101110112221122112222222111111122212222122211122111112121111222112112212122211111111111111111", "positions_angstrom": [[5.513, 0.102, 5.531], [9.602, 0.683, 9.827], [0.035, 6.485, 12.132], [6.268, 8.89, 12.093], [1.048, 9.253, 6.294], [4.401, 6.578, 8.419], [4.253, 3.992, 9.506], [0.268, 1.223, 5.49], [2.815, 0.508, 13.024], [9.171, 1.807, 7.476], [7.974, 6.078, 5.362], [4.193, 1.265, 13.572], [6.774, 4.021, 6.34], [9.333, 6.546, 8.103], [8.057, 0.311, 11.955], [2.059, 8.61, 8.608], [9.695, 8.866, 11.074], [5.366, 3.629, 8.422], [9.416, 6.595, 9.716], [2.837, 3.448, 8.981], [5.129, 7.693, 9.343], [8.251, 4.642, 6.14], [6.184, 6.97, 10.312], [8.117, 7.006, 11.993], [6.785, 4.146, 14.199], [6.03, 10.327, 8.545], [4.247, 4.987, 6.377], [6.311, 0.205, 10.082], [10.263, 1.562, 8.628], [2.5, 8.516, 10.161], [8.074, 7.434, 7.549], [4.642, 2.486, 6.122], [9.298, 1.867, 5.856], [9.106, 3.44, 5.418], [0.179, 0.547, 12.25], [2.879, 0.58, 6.03], [6.473, 10.44, 11.679], [1.543, 5.934, 11.85], [4.71, 0.629, 8.004], [7.489, 8.835, 5.435], [3.95, 2.845, 13.408], [4.408, 0.924, 6.414], [1.399, 4.62, 10.903], [1.77, 0.618, 11.816], [7.22, 0.104, 7.491], [6.209, 5.644, 14.4], [5.75, 8.758, 8.308], [9.016, 5.047, 7.529], [2.831, 7.26, 6.474], [1.984, 2.018, 11.03], [1.948, 9.851, 10.845], [1.318, 0.357, 6.41], [1.547, 7.996, 7.201], [1.61, 3.271, 10.084], [2.125, 7.144, 10.919], [4.446, 0.839, 15.078], [7.268, 7.373, 6.115], [4.265, 6.544, 6.797], [5.462, 0.831, 12.552], [5.257, 3.793, 6.809], [1.049, 0.831, 7.947], [6.547, 7.304, 11.866], [5.643, 7.14, 6.155], [7.098, 10.354, 5.879], [4.57, 4.454, 10.914], [4.113, 8.548, 10.253], [0.276, 7.023, 7.483], [9.503, 10.46, 11.272], [5.847, 6.342, 12.908], [0.244, 2.963, 9.285], [8.124, 0.929, 5.218], [9.48, 7.263, 11.198], [2.263, 2.011, 19.662], [0.484, 1.927, 23.352], [0.484, 7.182, 23.35], [5.737, 3.08, 23.773], [5.463, 3.026, 16.244], [3.356, 4.378, 14.489], [9.238, 8.332, 23.774], [9.235, 9.767, 22.246], [0.54, 0.861, 19.607], [9.363, 2.033, 19.899], [2.229, 8.33, 23.776], [7.484, 7.183, 23.355], [7.484, 0.678, 21.765], [3.984, 0.678, 21.763], [2.234, 4.516, 22.253], [5.735, 8.331, 23.782], [9.235, 5.889, 23.723], [5.449, 4.624, 20.099], [3.672, 1.884, 17.611], [2.294, 9.983, 20.135], [8.253, 6.408, 16.869], [0.503, 6.044, 19.66], [7.581, 1.108, 19.694], [7.312, 8.136, 17.709], [7.488, 3.404, 21.958], [3.984, 5.929, 21.768], [0.487, 5.92, 21.77], [9.5, 8.101, 16.332], [0.486, 3.395, 21.961], [3.984, 7.18, 23.354], [5.731, 0.64, 23.72], [2.233, 9.765, 22.245], [2.283, 3.673, 15.896], [0.484, 8.644, 21.952], [2.237, 5.887, 23.724], [5.736, 4.52, 22.249], [3.854, 4.662, 18.031], [3.963, 0.841, 19.433], [7.884, 0.224, 17.816], [5.734, 9.768, 22.251], [9.238, 4.518, 22.252], [5.729, 8.824, 18.637], [2.062, 7.348, 19.239], [9.452, 4.692, 20.062], [2.234, 3.359, 17.999], [5.939, 10.082, 20.114], [2.232, 3.077, 23.781], [6.769, 5.38, 17.748], [3.985, 3.403, 21.964], [9.56, 7.147, 18.797], [2.185, 4.744, 20.172], [3.866, 5.833, 19.701], [0.691, 9.678, 18.314], [9.233, 0.637, 23.718], [3.985, 8.651, 21.965], [0.484, 0.671, 21.767], [7.714, 1.887, 15.531], [4.195, 9.864, 18.03], [7.483, 5.93, 21.77], [7.655, 2.69, 18.105], [9.243, 8.981, 18.095], [9.235, 3.079, 23.778], [5.732, 5.889, 23.723], [4.937, 7.418, 19.534], [7.485, 1.934, 23.348], [9.522, 3.605, 18.402], [7.484, 8.652, 21.964], [2.233, 0.635, 23.717], [3.983, 1.93, 23.349], [5.773, 3.802, 18.232], [9.154, 9.997, 20.043], [9.129, 4.659, 16.71], [2.236, 5.538, 13.232], [10.142, 3.059, 14.566], [0.423, 2.185, 17.888], [5.672, 1.985, 19.449], [4.492, 1.822, 16.307], [6.712, 3.016, 15.293], [4.723, 5.644, 15.064], [7.162, 9.575, 14.997], [7.758, 1.564, 16.984], [0.767, 4.805, 18.106], [7.416, 3.737, 11.319], [2.017, 8.153, 15.951], [1.802, 8.867, 19.186], [7.264, 6.606, 15.116]]}, "structure_after_r2SCAN": {"cell_angstrom": [10.5, 10.5, 29.0], "elements": "O O O O O O Si O O O O Si O Si O O O O O O Si Si O O O Si O O Si Si O O Si O O O Si Si O O O Si O Si O Si O O O O O Si Si Si O O Si Si O Si O Si O Si O O O Si O O O Si O Hf Hf O O Hf O Hf Hf O O Hf O O Hf O O O O O Hf Hf Hf O O O O O O Hf O Hf O O O Hf O Hf O Hf Hf Hf O O Hf O O O O O O Hf O O O O O O O O Hf O O O Hf Hf O O Hf Hf O O O Cs O O Be Be O Cs Be O Cs Cs Be O", "tags": "01110010100100101010101110010100001011001011010001100111001001001101110112221122112222222111111122212222122211122111112121111222112112212122211111111111111111", "positions_angstrom": [[5.513, 0.102, 5.531], [9.624, 0.633, 9.786], [0.116, 6.518, 12.1], [6.427, 8.974, 11.969], [1.048, 9.253, 6.294], [4.401, 6.578, 8.419], [4.249, 4.0, 9.505], [0.268, 1.223, 5.49], [2.852, 0.516, 12.976], [9.171, 1.807, 7.476], [7.974, 6.078, 5.362], [4.16, 1.374, 13.546], [6.774, 4.021, 6.34], [9.333, 6.546, 8.103], [8.074, 0.463, 11.907], [2.059, 8.61, 8.608], [9.602, 8.872, 11.12], [5.366, 3.629, 8.422], [9.441, 6.631, 9.703], [2.837, 3.448, 8.981], [5.139, 7.689, 9.347], [8.251, 4.642, 6.14], [6.258, 7.003, 10.248], [8.127, 6.902, 11.971], [6.624, 4.542, 14.141], [6.03, 10.327, 8.545], [4.247, 4.987, 6.377], [6.299, 0.294, 10.051], [10.263, 1.562, 8.628], [2.508, 8.432, 10.166], [8.074, 7.434, 7.549], [4.642, 2.486, 6.122], [9.298, 1.867, 5.856], [9.106, 3.44, 5.418], [0.193, 0.558, 12.222], [2.879, 0.58, 6.03], [6.499, 10.542, 11.653], [1.615, 5.874, 11.861], [4.71, 0.629, 8.004], [7.489, 8.835, 5.435], [3.895, 2.926, 13.274], [4.408, 0.924, 6.414], [1.373, 4.51, 10.98], [1.785, 0.551, 11.796], [7.22, 0.104, 7.491], [6.051, 6.043, 14.362], [5.75, 8.758, 8.308], [9.016, 5.047, 7.529], [2.831, 7.26, 6.474], [2.013, 1.872, 10.88], [1.9, 9.693, 10.932], [1.318, 0.357, 6.41], [1.547, 7.996, 7.201], [1.614, 3.218, 10.092], [2.189, 6.985, 10.784], [4.361, 1.042, 15.089], [7.268, 7.373, 6.115], [4.265, 6.544, 6.797], [5.468, 0.882, 12.548], [5.257, 3.793, 6.809], [1.049, 0.831, 7.947], [6.597, 7.377, 11.803], [5.643, 7.14, 6.155], [7.098, 10.354, 5.879], [4.572, 4.551, 10.874], [4.12, 8.544, 10.247], [0.276, 7.023, 7.483], [9.502, 10.481, 11.27], [5.698, 6.588, 12.814], [0.244, 2.962, 9.267], [8.124, 0.929, 5.218], [9.496, 7.252, 11.218], [2.125, 2.36, 19.562], [0.353, 2.302, 23.243], [0.354, 7.556, 23.242], [5.606, 3.455, 23.665], [5.082, 3.447, 15.858], [3.555, 4.417, 14.621], [9.107, 8.706, 23.666], [9.104, 10.141, 22.138], [0.392, 1.207, 19.504], [9.217, 2.396, 19.766], [2.098, 8.704, 23.668], [7.353, 7.558, 23.246], [7.353, 1.052, 21.657], [3.852, 1.052, 21.655], [2.103, 4.89, 22.145], [5.604, 8.706, 23.674], [9.104, 6.264, 23.615], [5.303, 5.058, 19.946], [3.8, 2.467, 17.677], [2.172, 10.342, 20.016], [8.052, 6.734, 16.794], [0.337, 6.392, 19.57], [7.442, 1.476, 19.62], [7.164, 8.453, 17.63], [7.357, 3.778, 21.85], [3.853, 6.303, 21.66], [0.356, 6.295, 21.662], [9.333, 8.463, 16.219], [0.355, 3.769, 21.852], [3.853, 7.554, 23.246], [5.6, 1.014, 23.612], [2.102, 10.139, 22.136], [2.214, 3.904, 15.869], [0.353, 9.019, 21.843], [2.106, 6.262, 23.616], [5.605, 4.895, 22.14], [3.67, 5.136, 17.913], [3.868, 1.234, 19.424], [7.666, 0.555, 17.709], [5.603, 10.143, 22.142], [9.107, 4.893, 22.144], [5.589, 9.292, 18.446], [1.88, 7.715, 19.147], [9.3, 5.046, 19.932], [2.092, 3.765, 18.015], [5.785, 10.431, 20.01], [2.101, 3.451, 23.673], [6.542, 5.63, 17.486], [3.854, 3.777, 21.856], [9.403, 7.462, 18.642], [2.042, 5.089, 20.024], [3.697, 6.28, 19.601], [0.535, 10.029, 18.214], [9.102, 1.012, 23.61], [3.854, 9.026, 21.857], [0.353, 1.045, 21.658], [7.454, 2.248, 15.448], [4.103, 10.42, 17.889], [7.352, 6.304, 21.662], [7.447, 3.043, 17.983], [9.096, 9.316, 17.987], [9.104, 3.454, 23.67], [5.602, 6.264, 23.614], [4.68, 7.87, 19.196], [7.354, 2.308, 23.239], [9.353, 3.954, 18.283], [7.352, 9.026, 21.855], [2.102, 1.009, 23.608], [3.852, 2.304, 23.241], [5.51, 4.128, 18.192], [9.023, 10.363, 19.921], [8.997, 5.018, 16.582], [2.335, 5.53, 13.218], [10.122, 3.347, 14.604], [0.299, 2.562, 17.792], [5.577, 2.4, 19.54], [4.35, 2.102, 16.259], [6.504, 3.395, 15.18], [4.577, 6.072, 15.019], [7.137, 9.902, 14.916], [7.546, 1.906, 16.901], [0.612, 5.182, 17.978], [7.288, 3.732, 11.558], [1.675, 7.577, 16.006], [1.661, 9.244, 19.055], [7.151, 7.013, 14.985]]}, "run_times": ["melt and quench of 2 cells with the learned potential PET-MAD, 64 runs (158 atoms): 2,095 to 4,221 s each on 4 vCPUs (AMD EPYC, Intel Xeon).", "r²SCAN relaxation, 125 runs (158 atoms): 93 to 1,151 s each on 16 vCPUs (AMD EPYC, Intel Xeon).", "HSE06 single point, 4 runs (158 atoms): 336 to 896 s each on 16 vCPUs (AMD EPYC, Intel Xeon)."]}